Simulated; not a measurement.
{"material": "amorphous SiO₂/largely crystalline HfO₂ with an oxide layer of Ac, at 10.9×10¹⁴ cations/cm²", "family": "thinner and thicker dipole layers between amorphous silica and largely crystalline hafnia", "design": {"dopant": "Ac", "codopant": null, "share": 50, "cations": 12}, "added_cations_1e14_per_cm2": {"Ac": 10.88}, "method": "Learned potentials made this structure. NEP89 quenched the two films, and PET-MAD relaxed them, and then, with every mass set to 25 u, melted the middle of the stack at 5000 K, held it at 3200 K for 4.5 ps, cooled it to 1400 K in 9 ps and then to 100 K, and relaxed it. r²SCAN at 500 eV (PAW, Γ point, dipole correction) then relaxed it for up to 12 steps, towards 0.12 eV/Å. Atoms tagged 0 stayed where the potentials put them, and those tagged 2 moved as one body. The undoped stacks' and crystalline oxides' values were calculated beforehand in the DFT code, with the same PAW files. A threshold shift is the vacuum step of a blank, which is the same stack with a layer of HfO₂, less this stack's. The blank's layer has as many cations as this one. What HSE06 adds to the blank is taken from a blank with eight. No cell was tested for whether bonds still join the silica to the hafnia.", "check_against_measurements": "At this dose the method failed its check. With La, Al and Y, mean shifts from the blank were 0.37 V off, where predicting no shift gives 0.29, though the three came out in the measured order. From the stack with no layer, which wasn't the check's zero, they were 0.20 V off. The measured values were interpolated or scaled from other doses, and the other elements and quantities are unchecked at this one. No measured shift was compared for Ac.", "limits": "There is no silicon channel, gate metal or fixed charge, and the layer was put at the interface by hand. The potentials have no explicit long-range electrostatics. PET-MAD's energies favour large dipoles more than r²SCAN's do, so it probably exaggerates differences between layers. The slab's free faces can set its gap. The melt's height is fixed by an assumed volume for each oxide, which the added thickness mostly repeats.", "note": "This is one small glass. Its step scatters from glass to glass by 0.6 to 1.2 V, depending on the layer, so only the mean of many is a prediction. A state's shares are as the DFT code divides it among the atoms, and another division would give other shares.", "zero_of_the_shifts": "The blank only adds HfO₂ to HfO₂, which should shift nothing, yet its vacuum step lies 0.41 ± 0.05 V from that of the stack with no layer, for an unknown cause. So the zero of these shifts is unsure by about that much, and those from the blank were mostly more negative than the measured ones.", "threshold_shift_of_all_cells_V": {"mean": -0.761, "standard_error": 0.081, "cells": 127, "mean_from_the_stack_with_no_layer": -0.349}, "r2SCAN": {"vacuum_step_hafnia_less_silica_eV": -1.22, "slab_gap_eV": 3.965, "highest_filled_state_shares": {"Si": 0.0, "O": 0.88, "Hf": 0.01, "Ac": 0.11}, "lowest_empty_state_shares": {"Si": 0.0, "O": 0.43, "Hf": 0.55, "Ac": 0.01}, "threshold_shift_V": -0.773, "largest_force_left_eV_per_angstrom": 0.113, "dopants": {"Ac": {"effective_coordination_number": 6.04, "oxygen_bond_angstrom": 2.562, "share_of_its_oxygens_on_Si": 0.52, "share_of_its_oxygens_on_Hf": 0.52}}, "Si_O_Si_bridges": 37, "oxygens_on_one_Si": 22, "O_O_bonds": 0}, "structure_from_the_learned_potentials": {"cell_angstrom": [10.5, 10.5, 32.0], "elements": "Si Si Si O O Si O Si O O O O O Si O Si O Si O O O Si O O Si O O O O O Si Si Si O Si Si O Si O O O O Si O Si O O O O O Si Si O O O Si Si O O O Si O O Si O O O O O O O O O O Hf O Hf Hf Hf O O Hf O O O O O O Hf Hf O Hf Hf O O Hf Hf O O Hf Hf Hf O O O Hf O Hf O Hf Hf O O O O O Hf O O Hf O O O O O O O O O O Hf O O O O O Hf O O Hf O O O Hf O O Ac O O O Ac O Ac Ac O O Ac O O O Ac O O O O Ac Ac Ac Ac O Ac O O Ac", "tags": "011111111000010101011101111100100011001111100111110000000001000010010111211122221121122112212122121221212111221211121122111121211211222121222221111111111111111111111111111111", "positions_angstrom": [[6.223, 4.49, 6.763], [5.536, 4.311, 9.676], [9.299, 1.937, 10.851], [0.552, 7.533, 11.242], [10.141, 5.747, 13.013], [0.965, 6.351, 12.352], [1.193, 4.887, 9.265], [1.839, 3.912, 17.866], [10.349, 8.622, 14.602], [4.187, 0.811, 6.112], [7.568, 8.087, 6.214], [6.368, 3.982, 8.291], [7.666, 4.291, 6.015], [6.681, 7.825, 14.696], [9.73, 7.758, 7.695], [5.84, 1.574, 11.408], [4.166, 2.169, 8.307], [2.717, 10.346, 16.065], [9.373, 4.705, 7.95], [3.241, 3.518, 14.97], [5.544, 1.489, 12.969], [9.217, 2.244, 13.846], [4.89, 8.663, 6.568], [8.63, 3.598, 14.514], [1.292, 7.952, 14.84], [5.298, 7.996, 11.02], [6.962, 0.371, 11.032], [8.567, 2.454, 12.273], [3.679, 10.112, 8.406], [10.27, 10.38, 7.423], [7.538, 0.275, 9.423], [9.988, 9.17, 8.437], [6.169, 7.696, 7.023], [6.127, 0.39, 8.588], [6.494, 7.308, 10.213], [2.492, 5.445, 10.035], [9.416, 6.224, 5.666], [9.2, 7.764, 6.161], [9.911, 3.393, 10.399], [2.626, 7.028, 9.669], [0.984, 3.82, 19.237], [6.202, 3.047, 19.356], [1.74, 8.278, 10.274], [8.571, 9.499, 9.114], [10.389, 3.931, 8.962], [6.271, 5.623, 10.314], [8.384, 1.657, 9.488], [8.862, 0.803, 14.436], [1.851, 7.137, 13.522], [10.013, 0.586, 11.263], [9.216, 4.729, 6.319], [3.746, 9.859, 6.786], [6.428, 7.874, 8.647], [5.076, 3.48, 6.158], [2.205, 9.547, 6.245], [0.645, 10.102, 6.09], [0.906, 2.618, 6.42], [0.977, 9.071, 9.057], [0.717, 1.18, 5.618], [3.921, 4.65, 9.726], [3.995, 2.358, 6.686], [5.842, 6.102, 6.725], [2.51, 2.918, 6.294], [4.596, 0.791, 9.069], [4.505, 0.933, 10.674], [0.59, 2.769, 8.04], [10.373, 3.712, 5.743], [2.556, 9.188, 11.28], [10.183, 8.895, 5.395], [5.13, 7.435, 14.345], [3.489, 10.102, 17.421], [6.861, 8.312, 16.226], [9.756, 4.678, 24.783], [4.933, 3.232, 22.197], [1.686, 2.327, 15.274], [2.329, 6.434, 20.426], [1.007, 0.543, 25.076], [6.256, 8.451, 26.173], [2.752, 3.205, 26.175], [6.256, 9.925, 24.784], [2.686, 4.371, 21.643], [9.423, 2.202, 22.411], [6.256, 1.953, 24.591], [1.305, 0.701, 22.968], [9.355, 3.651, 20.763], [4.504, 1.908, 26.548], [1.006, 1.913, 26.548], [4.465, 0.537, 22.936], [8.153, 3.248, 19.156], [9.756, 3.207, 26.176], [2.757, 9.928, 24.79], [9.866, 7.398, 22.394], [6.253, 3.204, 26.175], [9.99, 9.668, 18.778], [1.006, 7.161, 26.549], [9.759, 8.456, 26.177], [6.165, 1.601, 22.407], [2.756, 1.955, 24.59], [1.252, 0.58, 16.389], [4.506, 0.541, 25.075], [4.504, 5.79, 25.069], [8.444, 10.188, 20.05], [6.259, 7.202, 24.586], [4.65, 5.959, 22.938], [8.002, 1.908, 26.547], [2.473, 9.931, 21.915], [7.554, 3.181, 22.43], [2.728, 2.538, 22.534], [8.007, 7.158, 26.542], [1.005, 5.794, 25.073], [6.376, 4.85, 22.384], [1.002, 4.355, 26.602], [8.397, 1.398, 18.504], [0.724, 3.154, 22.455], [7.857, 7.437, 11.077], [4.504, 4.349, 26.597], [5.039, 2.481, 14.696], [10.109, 6.446, 20.634], [9.762, 1.957, 24.592], [2.757, 8.454, 26.175], [3.84, 8.411, 22.064], [7.934, 6.118, 22.928], [5.876, 1.736, 16.253], [7.978, 0.7, 23.007], [8.004, 4.351, 26.598], [6.245, 5.783, 20.658], [9.758, 9.928, 24.789], [7.179, 9.415, 18.657], [3.316, 0.955, 14.992], [6.255, 4.675, 24.783], [2.75, 6.697, 22.346], [9.779, 0.992, 20.889], [4.507, 7.156, 26.542], [2.755, 7.205, 24.589], [9.767, 7.207, 24.589], [1.146, 8.361, 22.364], [8.005, 5.79, 25.071], [0.862, 5.881, 22.896], [2.753, 4.677, 24.787], [8.006, 0.54, 25.076], [4.508, 9.598, 26.6], [8.005, 9.6, 26.601], [1.008, 9.603, 26.605], [0.669, 4.698, 21.074], [6.529, 0.415, 20.808], [2.503, 9.034, 15.112], [1.126, 1.042, 19.146], [9.374, 7.372, 17.335], [5.975, 3.094, 10.774], [5.731, 4.256, 14.271], [4.31, 4.623, 19.576], [0.372, 2.412, 13.858], [8.844, 9.775, 16.473], [4.396, 9.197, 12.663], [7.043, 9.02, 13.668], [2.541, 5.34, 17.792], [0.993, 7.623, 18.764], [7.694, 6.548, 14.488], [0.833, 3.619, 16.592], [8.516, 8.658, 21.451], [7.248, 6.894, 18.392], [2.832, 1.399, 20.931], [2.084, 5.381, 11.636], [8.438, 4.671, 17.86], [5.276, 5.824, 17.665], [4.028, 5.766, 15.704], [5.489, 0.808, 18.363], [7.609, 4.996, 12.676], [9.637, 5.513, 15.8], [1.982, 9.548, 20.037], [9.08, 9.161, 12.39], [2.936, 2.714, 17.927], [1.352, 6.914, 16.064], [6.18, 8.428, 22.487]]}, "structure_after_r2SCAN": {"cell_angstrom": [10.5, 10.5, 32.0], "elements": "Si Si Si O O Si O Si O O O O O Si O Si O Si O O O Si O O Si O O O O O Si Si Si O Si Si O Si O O O O Si O Si O O O O O Si Si O O O Si Si O O O Si O O Si O O O O O O O O O O Hf O Hf Hf Hf O O Hf O O O O O O Hf Hf O Hf Hf O O Hf Hf O O Hf Hf Hf O O O Hf O Hf O Hf Hf O O O O O Hf O O Hf O O O O O O O O O O Hf O O O O O Hf O O Hf O O O Hf O O Ac O O O Ac O Ac Ac O O Ac O O O Ac O O O O Ac Ac Ac Ac O Ac O O Ac", "tags": "011111111000010101011101111100100011001111100111110000000001000010010111211122221121122112212122121221212111221211121122111121211211222121222221111111111111111111111111111111", "positions_angstrom": [[6.223, 4.49, 6.763], [5.516, 4.337, 9.656], [9.287, 1.955, 10.77], [0.606, 7.513, 11.193], [10.231, 5.733, 12.972], [1.033, 6.34, 12.293], [1.187, 4.9, 9.213], [1.866, 3.97, 17.617], [10.418, 8.669, 14.391], [4.187, 0.811, 6.112], [7.568, 8.087, 6.214], [6.368, 3.982, 8.291], [7.666, 4.291, 6.015], [6.718, 7.906, 14.544], [9.73, 7.758, 7.695], [5.886, 1.622, 11.371], [4.166, 2.169, 8.307], [2.748, 10.472, 15.814], [9.373, 4.705, 7.95], [3.227, 3.636, 14.738], [5.589, 1.534, 12.923], [9.233, 2.302, 13.682], [4.89, 8.663, 6.568], [8.64, 3.616, 14.398], [1.366, 8.048, 14.658], [5.328, 8.115, 10.989], [6.992, 0.415, 10.99], [8.495, 2.458, 12.148], [3.679, 10.112, 8.406], [10.27, 10.38, 7.423], [7.546, 0.292, 9.402], [9.988, 9.17, 8.437], [6.169, 7.696, 7.023], [6.127, 0.39, 8.588], [6.473, 7.343, 10.217], [2.5, 5.453, 9.969], [9.416, 6.224, 5.666], [9.2, 7.764, 6.161], [9.887, 3.43, 10.381], [2.642, 7.032, 9.595], [1.012, 3.872, 19.001], [6.244, 3.115, 19.351], [1.782, 8.283, 10.248], [8.571, 9.499, 9.114], [10.389, 3.931, 8.962], [6.192, 5.668, 10.285], [8.385, 1.679, 9.39], [8.974, 0.836, 14.248], [1.964, 7.131, 13.421], [10.065, 0.637, 11.129], [9.216, 4.729, 6.319], [3.746, 9.859, 6.786], [6.428, 7.874, 8.647], [5.076, 3.48, 6.158], [2.205, 9.547, 6.245], [0.645, 10.102, 6.09], [0.906, 2.618, 6.42], [0.977, 9.071, 9.057], [0.717, 1.18, 5.618], [3.901, 4.635, 9.627], [3.995, 2.358, 6.686], [5.842, 6.102, 6.725], [2.51, 2.918, 6.294], [4.596, 0.791, 9.069], [4.53, 0.982, 10.661], [0.59, 2.769, 8.04], [10.373, 3.712, 5.743], [2.58, 9.232, 11.215], [10.183, 8.895, 5.395], [5.191, 7.514, 14.128], [3.467, 10.171, 17.192], [6.819, 8.325, 16.1], [9.785, 4.862, 24.523], [4.955, 3.404, 22.011], [1.692, 2.425, 14.963], [2.323, 6.522, 20.188], [1.036, 0.727, 24.816], [6.285, 8.636, 25.912], [2.781, 3.389, 25.915], [6.285, 10.11, 24.523], [2.729, 4.481, 21.388], [9.477, 2.362, 22.137], [6.284, 2.137, 24.33], [1.329, 0.844, 22.727], [9.387, 3.799, 20.541], [4.533, 2.093, 26.288], [1.035, 2.098, 26.288], [4.483, 0.752, 22.703], [8.162, 3.338, 18.964], [9.784, 3.391, 25.915], [2.786, 10.112, 24.529], [9.879, 7.509, 22.1], [6.282, 3.388, 25.914], [10.005, 9.797, 18.528], [1.035, 7.346, 26.288], [9.788, 8.64, 25.917], [6.207, 1.774, 22.124], [2.785, 2.14, 24.329], [1.283, 0.697, 16.1], [4.534, 0.726, 24.814], [4.532, 5.974, 24.808], [8.491, 10.327, 19.774], [6.288, 7.386, 24.326], [4.657, 6.13, 22.707], [8.03, 2.093, 26.286], [2.479, 10.066, 21.636], [7.584, 3.346, 22.189], [2.789, 2.661, 22.256], [8.036, 7.343, 26.282], [1.034, 5.979, 24.812], [6.385, 5.007, 22.141], [1.031, 4.54, 26.341], [8.369, 1.5, 18.296], [0.773, 3.299, 22.221], [7.869, 7.379, 11.034], [4.533, 4.534, 26.336], [5.045, 2.619, 14.566], [10.117, 6.541, 20.385], [9.791, 2.142, 24.331], [2.785, 8.638, 25.915], [3.864, 8.57, 21.754], [7.979, 6.275, 22.686], [5.848, 1.943, 16.16], [8.011, 0.882, 22.767], [8.033, 4.535, 26.337], [6.221, 6.01, 20.47], [9.787, 10.112, 24.528], [7.172, 9.53, 18.46], [3.377, 1.062, 14.745], [6.284, 4.86, 24.523], [2.77, 6.865, 22.073], [9.802, 1.144, 20.633], [4.536, 7.341, 26.281], [2.783, 7.389, 24.328], [9.795, 7.392, 24.329], [1.171, 8.495, 22.104], [8.033, 5.974, 24.81], [0.901, 6.024, 22.651], [2.781, 4.862, 24.526], [8.034, 0.724, 24.815], [4.537, 9.783, 26.34], [8.033, 9.784, 26.34], [1.037, 9.788, 26.345], [0.727, 4.822, 20.809], [6.53, 0.432, 20.642], [2.566, 9.172, 14.822], [1.18, 1.14, 18.807], [9.399, 7.471, 17.137], [5.981, 3.139, 10.739], [5.742, 4.364, 14.072], [4.3, 4.736, 19.328], [0.378, 2.527, 13.558], [8.772, 9.862, 16.264], [4.415, 9.375, 12.659], [7.102, 9.196, 13.642], [2.51, 5.419, 17.552], [1.024, 7.737, 18.474], [7.779, 6.683, 14.287], [0.849, 3.619, 16.366], [8.563, 8.782, 21.184], [7.257, 6.996, 18.218], [2.877, 1.523, 20.655], [2.13, 5.36, 11.566], [8.394, 4.75, 17.679], [5.247, 5.936, 17.486], [3.997, 5.915, 15.476], [5.461, 0.902, 18.218], [7.621, 5.041, 12.533], [9.662, 5.586, 15.625], [2.017, 9.669, 19.783], [9.102, 9.211, 12.301], [2.998, 2.808, 17.723], [1.454, 7.099, 15.943], [6.228, 8.574, 22.126]]}, "run_times": ["melt and quench of 2 cells with the learned potential PET-MAD, 64 runs (174 atoms): 2,699 to 5,147 s each on 4 vCPUs (AMD EPYC, Intel Xeon).", "r²SCAN relaxation, 128 runs (174 atoms): 419 to 4,135 s each on 16 vCPUs (AMD EPYC, Intel Xeon).", "a step, with no result as it stopped with an error, 8 runs: 7 to 9 s each on 16 vCPUs (AMD EPYC, Intel Xeon)."]}